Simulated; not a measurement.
{"formula": "HfZn2Ge2", "space_group": "Cmcm", "property": "plasma frequency and Fermi velocity", "method": {"name": "r²SCAN", "program": "The DFT code and BoltzTraP2 26.3.1", "known_error": "In our tests on 28 metals, its plasma frequencies missed the measured ones by 13% in the median and were mostly too high, most of all in the magnets Fe and FeSn, at 1.7 and 2.6 times the measured."}, "notes": ["BoltzTraP2 interpolated the bands from 10944 irreducible k-points. The sums over the Fermi surface are at 300 K, without spin–orbit coupling. The plasma frequency is Drude's, unscreened. All electrons are taken to have one mean free path λ, which isn't calculated. Correlations that make electrons heavier are left out."], "structure": {"cell": {"a": 3.787, "b": 22.762, "c": 3.785}, "sites": [["Hf", "4c", 0, 0.1557, 0.25], ["Zn", "4c", 0, 0.5432, 0.25], ["Zn", "4c", 0, 0.9579, 0.25], ["Ge", "4c", 0, 0.3766, 0.25], ["Ge", "4c", 0, 0.7501, 0.25]], "relaxed_in": "r²SCAN", "starting_structure": "a calculated one from the Alexandria database"}, "values": {"plasma_frequency_eV": 3.89, "rms_fermi_velocity_1e5_m_per_s": 5.61, "resistivity_times_mean_free_path_1e-16_ohm_m2": 20.2, "lowest_plasma_frequency_eV": 3.02, "highest_plasma_frequency_eV": 4.27, "resistivity_times_mean_free_path_along_best_axis_1e-16_ohm_m2": 17.1, "resistivity_times_mean_free_path_along_worst_axis_1e-16_ohm_m2": 30.7}, "ground_state": {"method": "r²SCAN", "program": "dft", "energy_above_hull_meV_per_atom": 27, "magnetic_order": "none"}, "notes_on_the_results": {"notes": ["The plasma frequency is 4.27 eV along c, 4.25 along a and 3.02 along b, with a root mean square of 3.89. On their own k-mesh, these sums have 0.30 states per eV and atom at the Fermi level.", "The resistivity times λ is 17.1 × 10⁻¹⁶ Ω m² along a, 17.3 along c and 30.7 along b, with a harmonic mean of 20.2."]}, "run_times": {"this_property": ["r²SCAN single point with band energies, 16 runs (10 atoms, 288 k-points): from 10 s (bands at 102 k-points) to 58 s (bands at 2,189 k-points) on 16 vCPUs (AMD EPYC), summing to 8.1 min.", "BoltzTraP2, band interpolation and Boltzmann transport, 4 runs (10 atoms, 4 bands): from 5 s (102 irreducible k-points) to 15 s (1,395 irreducible k-points) on 4 vCPUs (AMD EPYC), summing to 32 s.", "BoltzTraP2, band interpolation and Boltzmann transport, 2 runs (10 atoms, 4 bands): 47 s (3,938 irreducible k-points) and 8.3 min (10,944 irreducible k-points) on 32 vCPUs (AMD EPYC).", "Together these used 7.0 vCPU-hours."]}}